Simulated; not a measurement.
{"formula": "AgAlS2", "space_group": "R-3m", "property": "Seebeck coefficient against doping and temperature", "of": {"carriers": "holes"}, "method": {"name": "Boltzmann equation at a constant relaxation time, on r²SCAN's bands with spin–orbit coupling", "program": "The DFT code and BoltzTraP2 26.3.1", "known_error": "In our only tests with gaps over 1 eV in r²SCAN, on three oxides and TiCoSb, whose gaps reach 2.2 eV, it fell short of all 14 measured coefficients, typically by a third."}, "notes": ["BoltzTraP2 interpolated the bands from 532 k-points that symmetry leaves distinct, and misses further points near the edges by about 1 meV.", "Each mass is that of one parabolic band with as many holes and the same conductivity or Seebeck coefficient.", "The values without an axis are for grains of all orientations side by side.", "While one sign of carrier conducts, the coefficient depends on how the relaxation time changes with energy, and not on its length. The second set of values has scattering in proportion to the density of states, which in doped crystals missed measurements by more, nearly always falling short, and sometimes had the wrong sign.", "Doping only moves the Fermi level in the static crystal's bands, which is crude at 10²¹ per cm³. Phonon drag and polarons are left out, and whether the crystal can be so doped or so heated isn't calculated.", "The remaining notes are on the crystal's structure and ground state.", "r²SCAN puts Cu's and Ag's filled d levels too high, so such a compound's gap is typically 0.6 to 1.1 eV too narrow, and can close."], "caution": "Some of these results are doubtful; see the notes after them.", "structure": {"cell": {"a": 3.53, "c": 21.859}, "sites": [["Ag", "3a", 0, 0, 0], ["Al", "3b", 0, 0, 0.5], ["S", "6c", 0, 0, 0.108]], "relaxed_in": "r²SCAN", "starting_structure": "a calculated one from the Alexandria database"}, "values": {"net_doping_per_cm3": [1e+18, 1e+19, 1e+20, 1e+21], "seebeck_coefficient_microvolt_per_K": {"300 K": [631, 433, 240, 77], "600 K": [714, 516, 319, 137], "900 K": [766, 568, 370, 184]}, "seebeck_coefficient_with_scattering_by_density_of_states_microvolt_per_K": {"300 K": [583, 386, 200, 61], "600 K": [676, 478, 283, 105], "900 K": [722, 523, 326, 137]}, "seebeck_coefficient_by_axis_microvolt_per_K": {"a": {"300 K": [629, 431, 238, 76], "600 K": [712, 514, 317, 136], "900 K": [765, 567, 370, 183]}, "c": {"300 K": [638, 440, 246, 80], "600 K": [718, 520, 323, 138], "900 K": [768, 570, 373, 184]}}, "conductivity_over_relaxation_time_1e18_per_ohm_m_s": {"300 K": [0.036, 0.36, 3.5, 30], "600 K": [0.032, 0.32, 3.2, 29], "900 K": [0.029, 0.29, 2.9, 28]}, "conductivity_over_relaxation_time_by_axis_1e18_per_ohm_m_s": {"a": {"300 K": [0.041, 0.41, 4.0, 34], "600 K": [0.036, 0.36, 3.6, 33], "900 K": [0.033, 0.33, 3.3, 31]}, "c": {"300 K": [0.025, 0.25, 2.5, 23], "600 K": [0.023, 0.23, 2.3, 22], "900 K": [0.022, 0.22, 2.2, 21]}}, "fermi_level_below_the_valence_band_top_eV": {"300 K": [-0.13, -0.07, 0.0, 0.11], "600 K": [-0.31, -0.19, -0.07, 0.09], "900 K": [-0.51, -0.33, -0.15, 0.06]}, "conductivity_mass_in_electron_masses": {"300 K": [0.78, 0.79, 0.8, 0.93], "600 K": [0.88, 0.88, 0.89, 0.96], "900 K": [0.96, 0.96, 0.96, 1.0]}, "seebeck_mass_in_electron_masses": {"300 K": [2.9, 2.9, 2.9, 2.6], "600 K": [2.8, 2.8, 2.7, 2.7], "900 K": [2.8, 2.8, 2.8, 2.8]}, "highest_power_factor_over_relaxation_time_1e10_W_per_m_K2_s": {"300 K": 24, "600 K": 55, "900 K": 94}, "doping_at_that_power_factor_per_cm3": {"300 K": 3e+20, "600 K": 8e+20, "900 K": 1e+21}, "seebeck_coefficient_at_that_power_factor_microvolt_per_K": {"300 K": 159, "600 K": 150, "900 K": 184}, "gap_of_these_bands_eV": 2.15}, "ground_state": {"method": "r²SCAN", "program": "dft", "energy_above_hull_meV_per_atom": 57, "magnetic_order": "none"}, "notes_on_the_results": {"notes": ["The bands have a gap of 2.15 eV, against a gap of 2.16 eV without spin–orbit coupling.", "Within 0.3 eV of their top, the valence bands have maxima at a point near k = (0, 0.13, 1.04) (6 valleys) and at the zone-boundary point k = (0, 0, 1.5) (one valley, 0.12 eV lower). Here k is in the reciprocal axes of the conventional cell. Valleys with a barrier of under 15 meV between them count as one.", "The highest power factor is sought among the dopings of 10¹⁷ to 10²¹ per cm³ that give the coefficient the carriers' own sign, and leave the Fermi level within 0.5 eV of the gap. At 900 K it is still rising at one of those limits.", "The remaining notes are on the crystal's structure and ground state.", "The crystal lies 57 meV per atom above another structure of this formula, a measured one (COD 1509153) in space group I-42d."]}, "run_times": {"this_property": ["r²SCAN+SOC single point with band energies (4 atoms, 196 k-points, bands at 66 k-points): 15 s on 4 vCPUs (Intel Xeon).", "r²SCAN+SOC single point with band energies, 2 runs (4 atoms, 196 k-points): 9 s (bands at 247 k-points) and 11 s (bands at 259 k-points) on 16 vCPUs (Intel Xeon).", "BoltzTraP2, band interpolation and Boltzmann transport (4 atoms, 5 bands, 532 irreducible k-points): 6 s on 4 vCPUs (AMD EPYC).", "BoltzTraP2, band interpolation and search for valleys (4 atoms, 5 bands, 532 irreducible k-points): 5 s on 4 vCPUs (AMD EPYC).", "Together these used 7.1 vCPU-minutes."]}}